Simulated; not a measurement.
{"formula": "LiSrPuO5", "space_group": "C2/c", "property": "band gap", "method": {"name": "HSE06, without phonons or spin–orbit coupling", "program": "dft", "known_error": "We have no test on such magnets, and in our tests on four magnetic dioxides of actinides HSE06 missed the measured gap by 0.3 eV on average."}, "notes": ["Spin–orbit coupling, which is left out, splits a partly filled f shell, and may change this gap markedly.", "Coordinates of k are in the reciprocal axes of the conventional cell.", "The remaining notes are on the crystal's structure and ground state.", "A partly filled 5f shell has several states in r²SCAN, and a calculation can end in one that is up to 0.1 eV per atom above the lowest, with another gap and another ranking of the magnetic orders.", "r²SCAN puts the filled 5f levels of plutonium too high and the empty ones too low, so the real gap may be much wider than r²SCAN's, as it was by 1.5 to 2 eV in our tests of three dioxides.", "r²SCAN can choose the wrong magnetic order, or give one to a crystal that really has none."], "caution": "The crystal's structure or ground state is in some doubt; see the notes after the results.", "values": {"band_gap_eV": 3.15, "gap_type": "indirect", "valence_top_at": "zone-boundary point k = (0, 1, 0)", "conduction_bottom_at": "Γ", "least_direct_gap_eV": 3.2, "least_direct_gap_at": "zone-boundary point k = (0, 1, 0)", "band_gap_with_spin_orbit_eV": null}, "structure": {"cell": {"a": 7.013, "b": 9.39, "c": 8.01, "beta": 115.75}, "sites": [["Li", "4e", 0, 0.0549, 0.25], ["Sr", "4e", 0, 0.4225, 0.25], ["Pu", "4c", 0.25, 0.25, 0], ["O", "4e", 0, 0.6818, 0.25], ["O", "8f", 0.0529, 0.1993, 0.0943], ["O", "8f", 0.2463, 0.4457, 0.0864]], "relaxed_in": "r²SCAN", "starting_structure": "a calculated one from the Alexandria database"}, "ground_state": {"method": "r²SCAN", "program": "dft", "energy_above_hull_meV_per_atom": 22, "band_gap_eV": 1.79, "band_gap_with_spin_orbit_eV": 1.38, "magnetic_order": "antiferromagnetic"}, "notes_on_the_results": {"notes": ["HSE06 with spin–orbit coupling isn't set up here for magnets. The change that the coupling makes in r²SCAN would leave a gap of 2.74 eV, but what it does to this partly filled shell there needn't hold in HSE06.", "The remaining notes are on the crystal's structure and ground state.", "The ground state's moments on plutonium are the spins alone, without the orbital moments that spin–orbit coupling brings. The real moments on plutonium, and their order, may be quite different, or they may vanish."]}, "run_times": {"this_property": ["HSE06 single point with band energies, 2 runs (16 atoms, 30 k-points, spin-polarised): 5.5 min (bands at 6 k-points) and 6.0 min (bands at 4 k-points) on 16 vCPUs (Intel Xeon).", "PBEsol+U single point, 2 runs (16 atoms, 12 k-points, spin-polarised): 13 to 18 s each on 4 vCPUs (Intel Xeon).", "PBEsol+U search for the lowest filling of the orbitals (16 atoms, 12 k-points, spin-polarised, light settings): 14 s on 4 vCPUs (Intel Xeon).", "Together these used 3.1 vCPU-hours."]}}